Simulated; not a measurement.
{"formula": "TiFe", "space_group": "Pm-3m", "property": "relaxed structure and ground state", "method": {"name": "HSEsol", "program": "dft", "in_general": "The crystal is relaxed with density functional theory in a plane-wave PAW code, using HSEsol, a hybrid of PBEsol with a quarter of exact exchange at short range, with spin. DFT starts from a learned potential's guess (PET-MAD or PET-OMat) where that lies near the starting structure, and from the starting structure too where the guess goes far. A few collinear magnetic orders are tried wherever a moment survives, and the relaxation keeps the starting symmetry unless such an order lowers it. All this is at 0 K, for perfectly ordered crystals, without zero-point energy, spin–orbit coupling, a Hubbard U or long-range dispersion forces. Here r²SCAN relaxes each crystal first and searches its magnetic orders. HSEsol then relaxes it again on a coarser k-mesh, and its energy is corrected to the usual mesh by the change that r²SCAN shows between the two. In HSE06, where we tested it, that leaves an error of about 2 meV per atom in an insulator, and up to 20 in a metal. Where both functionals give a crystal no moments and a gap of over 0.15 eV, and r²SCAN shows that the coarser mesh displaces its structure, that is corrected in the same way.", "caveats": ["HSEsol keeps HSE06's screening length, which HSE06's authors chose partly by its agreement with 13 solids' measured band gaps."]}, "notes": ["HSEsol began from r²SCAN's result, and ran on a coarser k-mesh. Its energy is corrected to the usual mesh by the change that r²SCAN shows between the two, which in a metal leaves it uncertain by 5 to 20 meV per atom."], "caution": "Some of these results are doubtful; see the notes after them.", "values": {"volume_Å3_per_atom": 13.89, "density_g_per_cm3": 6.2, "formation_energy_eV_per_atom": -0.134, "band_gap_eV": 0.0, "magnetic_order": "ferrimagnetic", "net_spin_moment_μB_per_formula_unit": 0.63, "largest_atomic_spin_moment_μB": 2.62}, "structure": {"cell": {"a": 3.029}, "sites": [["Ti", "1a", 0, 0, 0], ["Fe", "1b", 0.5, 0.5, 0.5]], "relaxed_in": "HSEsol", "starting_structure": "a measured one from the Crystallography Open Database", "before_relaxation": {"space_group": "Pm-3m", "cell": {"a": 2.976}, "sites": [["Ti", "1a", 0, 0, 0], ["Fe", "1b", 0.5, 0.5, 0.5]]}}, "measured": ["Measured at an unlisted temperature: a = 2.976 Å (Ray et al., Metallurgical Transactions 3, 627, 1972; COD 1522778). The relaxed volume is 5.4% larger."], "notes_on_the_results": {"notes": ["Relaxed TiFe: space group Pm-3m, 2 atoms in the primitive cell, 13.89 Å³ per atom, 6.20 g/cm³", "Neighbours: Ti has 8 Fe at 2.62 Å and 6 Ti at 3.03 Å. Fe has 8 Ti at 2.62 Å and 6 Fe at 3.03 Å.", "Formation energy: −0.134 eV per atom, from ω-Ti (space group P6/mmm, ferrimagnetic in the lowest state that our search found in HSEsol, unlike the real metal; HSEsol puts this form 27 meV per atom lower than hcp Ti) and ferromagnetic bcc Fe (space group Im-3m).", "Magnetism: ferrimagnetic, with a net moment of 0.63 μB per formula unit (μ₀M = 0.263 T). Spins are opposed in all of the Fe–Ti pairs at 2.62 Å and in none of the Fe–Fe pairs at 3.03 Å. The moments within atomic spheres, whose radii are about 0.4 of each atom's shortest bond and so grow with it, are Ti −1.26, Fe 2.62 μB. r²SCAN gives smaller moments or none. These came from a start with parallel high spins in HSEsol, which ended 30 meV per atom below its run from r²SCAN's state, before any atom moved. Opposed spins of that size weren't tried, so they may lie lower.", "The d or f electrons can settle in several states. Started with a U on them, they end 30 meV per atom lower than from the usual start, before HSEsol moves any atom, and that state is given. The U itself isn't in the result. In a magnetic alloy or element, HSEsol has several states of the d orbitals, and one of lower symmetry may lie below this one. In our tests in HSE06 one did in four of eight such metals, by 0.04 to 0.21 eV per atom.", "r²SCAN had relaxed the crystal to 12.68 Å³ per atom.", "Band gap (HSEsol): none, so it is a metal."], "on_the_method": {"caveats": ["The U itself isn't in the result. In a magnetic alloy or element, HSEsol has several states of the d orbitals, and one of lower symmetry may lie below this one. In our tests in HSE06 one did in four of eight such metals, by 0.04 to 0.21 eV per atom."]}}, "run_times": {"this_calculation": ["r²SCAN single point, 17 runs: from 1 s (2 atoms, 13×13×13 k-mesh) to 42 s (2 atoms, 8,788 k-points, spin-polarised) on 4 vCPUs (Intel Xeon), summing to 4.9 min.", "r²SCAN relaxation, 5 runs (2 atoms): from 5 s (3,456 k-points, 3 steps) to 91 s (3,456 k-points, spin-polarised, 7 steps) on 4 vCPUs (Intel Xeon), summing to 4.1 min.", "HSEsol single point, 3 runs (2 atoms, 13×13×13 k-mesh): from 56 s to 3.4 min (spin-polarised) on 16 vCPUs (Intel Xeon), summing to 5.8 min.", "HSEsol relaxation, 2 runs (2 atoms, 13×13×13 k-mesh): 1.8 min (3 steps) and 20 min (spin-polarised, 5 steps) on 16 vCPUs (Intel Xeon).", "Together these used 8.0 vCPU-hours."]}}